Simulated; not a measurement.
{"formula": "Sr2PdZnGa2", "space_group": "Ibam", "property": "electric field gradients and quadrupole couplings", "method": {"name": "r²SCAN", "program": "our DFT code", "known_error": "In our tests on 74 crystals, 83 quadrupole couplings of various elements lay typically 10% from the measured ones, and within 25% four times in five, though small ones can be far off."}, "notes": ["The gradients are for atoms at rest. Vzz is the tensor's principal value of largest size. A coupling is the size of eQVzz/h, for the isotope's tabulated quadrupole moment Q (Stone, IAEA, INDC(NDS)-0833, 2021).", "The gradient at Pd is what is left of large parts that cancel. In our repeats of gradients over 0.3 × 10²¹ V/m² that passed our other checks, our DFT code's and VASP's sizes differed by over a quarter at 3 of 36 sites of Pd and 12 of 55 of Pt."], "caution": "Some of these results are doubtful; see the notes after them.", "structure": {"cell": {"a": 6.32, "b": 14.581, "c": 6.368}, "sites": [["Sr", "8j", 0.2485, 0.3399, 0], ["Pd", "4a", 0, 0, 0.25], ["Zn", "4b", 0.5, 0, 0.25], ["Ga", "8j", 0.247, 0.091, 0]], "relaxed_in": "r²SCAN", "starting_structure": "a calculated one from the Alexandria database"}, "values": {"sites": {"Sr": {"Vzz_1e21_V_per_m2": -0.78, "asymmetry": 0.87, "isotope": "87Sr", "quadrupole_coupling_size_MHz": 5.77, "highest_NQR_line_MHz": 0.9}, "Pd": {"Vzz_1e21_V_per_m2": 3.25, "asymmetry": 0.69, "isotope": "105Pd", "quadrupole_coupling_size_MHz": 51.9, "highest_NQR_line_MHz": 14.5}, "Zn": {"Vzz_1e21_V_per_m2": -0.88, "asymmetry": 0.36, "isotope": "67Zn", "quadrupole_coupling_size_MHz": 2.6, "highest_NQR_line_MHz": 0.763}, "Ga": {"Vzz_1e21_V_per_m2": 1.35, "asymmetry": 0.61, "Vzz_axis": "at 71° to its shortest bond (to Pd)", "isotope": "69Ga", "quadrupole_coupling_size_MHz": 5.57, "highest_NQR_line_MHz": 2.95}}}, "ground_state": {"method": "r²SCAN", "program": "our DFT code", "energy_above_hull_meV_per_atom": 63, "magnetic_order": "none"}, "notes_on_the_results": {"notes": ["At Ga, a coarser mesh of k-points changes the gradient by 12%.", "By Löwdin's projections, Ga's p orbital along the axis of Vzz holds 0.89 electrons, and the two across it 0.86 each on average. These counts move charge from anions to cations, so they compare only between sites with like neighbours, and to about 0.03 electron. In our tests an imbalance of under 0.2 electron followed the gradient poorly.", "At Sr, Pd and Zn, a coarser mesh of k-points may change the gradient by up to a quarter, or by 0.04 × 10²¹ V/m² where it is small.", "Where the asymmetry is near 1, Vzz's sign and axis say little."]}, "run_times": {"this_property": ["Our DFT code, r²SCAN single point with electric field gradients, 2 runs (12 atoms): 15 s (320 k-points) and 20 s (600 k-points) on 16 vCPUs.", "Our DFT code, r²SCAN single point (12 atoms, 320 k-points): 18 s on 16 vCPUs (AMD EPYC).", "Together these used 14 vCPU-minutes."]}}